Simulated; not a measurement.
{"formula": "NaCrGeSe3", "space_group": "P2_1/m", "property": "magnetic ground state among collinear orders", "method": {"name": "r²SCAN+rVV10", "program": "dft", "known_error": "On insulators without a U in our tests, it told rightly whether a magnet has a net moment or is an antiferromagnet in 124 of 135, missed measured ordered moments by 0.4 μB on average, and gave an order to 9 of 22 that really have none. Its competing phases and elements may have used any of our builds. Put on one zero, their energies agreed within 0.13 meV per atom in nine of ten, but about one magnetic run in fifty ended in another state."}, "notes": ["The moments are spins alone, and a site's is that within a sphere whose radius is about 0.4 of its atom's shortest bond.", "A label such as Se1 counts that element's sites, in the structure's order.", "Without a U, the gap in r²SCAN+rVV10 of a compound with moments on an open d shell can be several times too narrow."], "caution": "Some of these results are doubtful; see the notes after them.", "values": {"magnetic_order": "ferromagnetic", "kind_of_order_is_decided_in_this_method": false, "net_moment_μB_per_formula_unit": 3.0, "magnetisation_T": 0.26, "site_moments_μB": {"Cr": 2.93, "Se1": -0.09, "Se2": -0.06, "Se3": -0.04}, "list_of_orders": [{"order": "spins opposed in none of the Cr–Cr pairs at 3.69 Å, all at 6.85 Å and none at 7.92 Å", "energy_meV_per_magnetic_atom": -0.1}, {"order": "parallel spins", "energy_meV_per_magnetic_atom": 0}, {"order": "spins opposed in none of the Cr–Cr pairs at 3.69 Å, none at 6.85 Å and all at 7.92 Å", "energy_meV_per_magnetic_atom": 4.8}, {"order": "spins opposed in none of the Cr–Cr pairs at 3.69 Å, all at 6.85 Å and all at 7.92 Å", "energy_meV_per_magnetic_atom": 5.5}, {"order": "spins opposed in all of the Cr–Cr pairs at 3.69 Å, all at 6.85 Å and none at 7.92 Å", "energy_meV_per_magnetic_atom": 17.5}]}, "structure": {"cell": {"a": 6.847, "b": 3.754, "c": 10.788, "beta": 101.73}, "sites": [["Na", "2e", 0.0431, 0.25, 0.1613], ["Cr", "2e", 0.5457, 0.25, 0.1506], ["Ge", "2e", 0.3796, 0.25, 0.5568], ["Se", "2e", 0.2804, 0.25, 0.9468], ["Se", "2e", 0.6351, 0.25, 0.7568], ["Se", "2e", 0.8079, 0.25, 0.3603]], "relaxed_in": "r²SCAN+rVV10", "starting_structure": "a calculated one from the Alexandria database"}, "ground_state": {"method": "r²SCAN+rVV10", "program": "dft", "energy_above_hull_meV_per_atom": 17}, "notes_on_the_results": {"notes": ["By their coarse meshes of k-points, the list's energies can be several meV off.", "The magnetic order is undecided, since the lowest states are too close to rank with confidence. One of them has opposed spins and no net moment, and the values are for another.", "No state is clearly lower than this one, of those found from 12 collinear starts. The list's distances and energies, per Cr, are from rougher runs with fewer k-points, on the structure relaxed from parallel spins. With the full k-points, and relaxed only where that promised a gain, the best other state lies 0.1 meV per Cr lower. That is so slight that parallel spins are shown by convention. The gap depends on the order: in r²SCAN+rVV10 and on the same k-points, another state, with opposed spins and no net moment, has a gap that is 0.15 eV wider. The list leaves out further states, from +16.6 up."]}}